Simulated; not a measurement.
{"what": "The passage of one Rh atom through monolayer 1H-MoTe₂ with two Te vacancies, one in each face and as close as they can be.", "series": ["Metals through monolayer 1H-MoTe₂ with two Te vacancies, one in each face and as close as they can be (the metal changes)", "Rh through openings in monolayer 1H-MoTe₂ (the opening changes)", "Rh through sheets with two chalcogen vacancies, one in each face and as close as they can be (the sheet changes)"], "method": "Plane-wave PAW DFT in our DFT code, with a smooth cutoff about 450 eV, Gaussian smearing of 0.01 eV, a dipole correction and a search for lower electronic states at each minimum and top. Structures, and every value that names no other method, are from r²SCAN+rVV10 on Γ alone, at its own lattice constant. The values of HSE06+rVV10, rev-vdW-DF2, RPBE are single points at those structures, and not their own minima or saddles. HSE06's rVV10 has our DFT code's own fitted damping. RPBE has no dispersion. Each value under energies includes the change that r²SCAN+rVV10 gave on a Γ-centred 3×3 k-mesh. The periodic cell is neutral, with one guest, and the sheet free-standing, with no substrate, metal film or field. Energies are static, with no zero-point or thermal terms, and with collinear spin and no spin–orbit coupling.", "search": "The learned potential PET-MAD-S 1.6 proposed the structures: it dropped the atom on up to ten spots of each face (or of one, where they're alike) and put it at 16 random places in the sheet, all within 2.6 Å of the defect's middle, and relaxed 1 way through, of which 1 had its minima relaxed in DFT. The minima and tops given here were then relaxed in r²SCAN+rVV10, with every atom free and the cell fixed, the tops by a climbing elastic band. The atom was also dropped into the widest channel, and straight over the potential's best landing, in r²SCAN+rVV10 itself. The path is the lowest over all those hops, which may be joined through copies by symmetry. Hops that looked far lower than the highest weren't climbed. No path was tried on which the atom stays behind in place of one of the sheet's, so a lower route may exist.", "lab_check": "The barriers are unchecked, as we found no measured one for a metal's passage through a known opening. Against related measurements, mostly on supported sheets or bulk crystals, r²SCAN+rVV10 missed two of our marks. Taking a top under the free atom's energy plus 0.3 eV as passable, it gave 4 of 5 reported outcomes (3 of them inferred with DFT's help), but not the only one that was blocked, Au at bilayer silica. For K on graphene it gave a binding 46% (0.46 eV) stronger, and a height just over 7% lower, than those on graphite, against marks of 25% and 7%. It met our marks on 6 bond lengths in graphene's holes (1.2% off on average; 4 are EXAFS fits of N-doped carbon powders) and on adatoms' sites and magnetism (5 of 6 right, but not Co's site).", "known_errors": "The search can miss a lower path or minimum. A second one, with other random starts and twice the effort, moved 5 of 58 random cases' barriers by over 0.1 eV: one down by 0.4 eV (53%), and four up by 8 to 14%. Another learned potential led DFT to a barrier over 0.1 eV lower in 2 of 27 (by 4 to 5%), and to such a deeper minimum in 1 of 28 (by 7% of its binding). Cells about twice as large moved 10 barriers by 0.05 eV on average (1.5% of their mean, but 45% of the smallest), and their binding energies by up to 7%, though the cases that depend most on the k-mesh weren't among them. In 4 cases VASP, on the same structures, differed by up to 0.02 eV in the barrier (at most 8%) and up to 0.13 eV in the binding energy (29% of that one).", "definitions": "A minimum counts if the guest has pulled none of the sheet's atoms from its place and lies within 3.4 Å of the defect's axis, or else only where no other was found. A landing is the lowest such one that an atom dropped from that side relaxed into, which can lie within the sheet, or at which the proposed paths stopped at over 2.3 Å from the middle on that side, if the way from there has the same top. A barrier is the path's top over that landing, so it leaves out the energy to get away again afterwards. The binding energy is the free atom's and the empty sheet's, less that of the deepest minimum that counts, which needn't lie on the path. A height is over the sheet's middle plane, as that lies about the atom. The solid metal is fcc Rh.", "empty_sheet": {"cell": "Mo21Te40", "unstrained_lattice_constant_A": 3.54, "faces_are_alike": true, "widest_straight_channel_radius_to_the_nuclei_A": 1.87, "cell_moment_muB": {"r²SCAN+rVV10": 0.0, "HSE06+rVV10": 0.0, "rev-vdW-DF2": 0.0, "RPBE": 0.0}, "highest_filled_and_lowest_empty_level_from_the_upper_vacuum_eV": {"r²SCAN+rVV10": [-5.1, -4.03], "HSE06+rVV10": [-5.35, -3.89]}, "about": "This is the lowest form that was found from starts near the plain cut. One whose atoms have hopped to other sites could be lower.", "largest_move_as_the_opening_relaxed_A": 0.45}, "free_atom_moment_muB": {"r²SCAN+rVV10": 3.0, "HSE06+rVV10": 3.0, "rev-vdW-DF2": 3.0, "RPBE": 3.0}, "outcome": "A trap lies on the path, out of which the atom has to climb about 0.6 eV in r²SCAN+rVV10, more than the barrier from above. In r²SCAN+rVV10 the opening holds the atom 1.9 eV more tightly than the perfect sheet does, so getting away costs more than passing.", "energies": {"barrier_from_above_eV": {"r²SCAN+rVV10": 0.18, "HSE06+rVV10": 0.3, "rev-vdW-DF2": 0.19, "RPBE": 0.25}, "binding_energy_eV": {"r²SCAN+rVV10": 4.94, "HSE06+rVV10": 4.65, "rev-vdW-DF2": 5.29, "RPBE": 4.1}, "top_over_the_free_atom_eV": {"r²SCAN+rVV10": -4.44, "HSE06+rVV10": -4.07, "rev-vdW-DF2": -4.75, "RPBE": -3.68}, "top_over_the_deepest_minimum_eV": {"r²SCAN+rVV10": 0.5, "HSE06+rVV10": 0.58, "rev-vdW-DF2": 0.53, "RPBE": 0.42}, "deepest_minimum_over_the_solid_metal_eV": {"r²SCAN+rVV10": 0.85}, "top_over_the_solid_metal_eV": {"r²SCAN+rVV10": 1.35}, "deepest_minimum_over_an_adatom_on_the_perfect_sheet_eV": {"r²SCAN+rVV10": -1.87, "HSE06+rVV10": -1.85, "rev-vdW-DF2": -1.91, "RPBE": -1.59}, "top_over_an_adatom_on_the_perfect_sheet_eV": {"r²SCAN+rVV10": -1.36, "HSE06+rVV10": -1.27, "rev-vdW-DF2": -1.38, "RPBE": -1.17}}, "agreement": {"barrier_from_above": "The 4 functionals span 0.12 eV (67% of r²SCAN+rVV10's value), and agree on the sign.", "binding_energy": "The 4 functionals span 1.19 eV (24% of r²SCAN+rVV10's value), and agree on the sign.", "top_over_the_free_atom": "The 4 functionals span 1.07 eV (24% of r²SCAN+rVV10's value), and agree on the sign."}, "landing_from_above": {"height_A": 1.92, "nearest_neighbours_A": {"Mo": [2.57, 2.57, 2.57]}, "guest_hirshfeld_moment_muB": 0.79, "guest_bader_charge_e": -0.27, "largest_move_of_a_sheet_atom_A": 0.11, "cell_moment_muB": {"r²SCAN+rVV10": 1.0, "HSE06+rVV10": 1.0, "rev-vdW-DF2": 1.0, "RPBE": 1.0}, "highest_filled_and_lowest_empty_level_from_the_upper_vacuum_eV": {"r²SCAN+rVV10": [-4.86, -4.24], "HSE06+rVV10": [-5.23, -3.83]}}, "deepest_minimum": {"height_A": 0.44, "nearest_neighbours_A": {"Mo": [2.38, 2.38, 2.38]}, "guest_hirshfeld_moment_muB": 0.22, "guest_bader_charge_e": -0.6, "sheet_bonds_opened": ["Mo–Mo from 2.76 to 4.05 Å", "Mo–Mo from 2.76 to 4.05 Å", "Mo–Mo from 2.76 to 4.05 Å"], "largest_move_of_a_sheet_atom_A": 0.74, "cell_moment_muB": {"r²SCAN+rVV10": 1.0, "HSE06+rVV10": 1.0, "rev-vdW-DF2": 1.0, "RPBE": 1.0}, "highest_filled_and_lowest_empty_level_from_the_upper_vacuum_eV": {"r²SCAN+rVV10": [-4.91, -4.33], "HSE06+rVV10": [-5.26, -4.2]}}, "top_of_the_path": {"height_A": 1.42, "nearest_neighbours_A": {"Mo": [2.47, 2.47, 2.47]}, "guest_hirshfeld_moment_muB": 0.49, "guest_bader_charge_e": -0.56, "sheet_bonds_opened": ["Mo–Mo from 2.76 to 3.52 Å", "Mo–Mo from 2.76 to 3.52 Å", "Mo–Mo from 2.76 to 3.52 Å"], "largest_move_of_a_sheet_atom_A": 0.44, "cell_moment_muB": {"r²SCAN+rVV10": 1.0, "HSE06+rVV10": 1.0, "rev-vdW-DF2": 1.0, "RPBE": 1.0}, "highest_filled_and_lowest_empty_level_from_the_upper_vacuum_eV": {"r²SCAN+rVV10": [-4.81, -4.22], "HSE06+rVV10": [-5.09, -4.17]}, "energy_of_bending_the_sheet_alone_eV": 1.54}, "path": {"about": "From above to below, in r²SCAN+rVV10, without the finer mesh. Energies count from the landing from above, and the images' include the smearing's entropy.", "steps": [{"minimum_eV": 0.0, "height_A": 1.92, "nearest_neighbours_A": {"Mo": [2.57, 2.57, 2.57]}}, {"hop": "climbed", "top_eV": 0.2, "images_height_A": [1.92, 1.42, 1.06, 0.68, 0.44], "images_eV": [0.0, 0.2, 0.03, -0.28, -0.38], "images_cell_moment_muB": [1.0, 1.0, 1.0, 1.0, 1.0]}, {"minimum_eV": -0.38, "height_A": 0.44, "nearest_neighbours_A": {"Mo": [2.38, 2.38, 2.38]}}, {"hop": "climbed", "top_eV": -0.21, "images_height_A": [0.44, 0.25, -0.0, -0.28, -0.44], "images_eV": [-0.38, -0.33, -0.21, -0.34, -0.38], "images_cell_moment_muB": [1.0, 1.0, 1.0, 1.0, 1.0]}, {"minimum_eV": -0.38, "height_A": -0.44, "nearest_neighbours_A": {"Mo": [2.38, 2.38, 2.38]}}, {"hop": "a copy of another by symmetry", "top_eV": 0.2, "images_height_A": [-0.44, -0.68, -1.06, -1.42, -1.92], "images_eV": [-0.38, -0.28, 0.03, 0.2, 0.0], "images_cell_moment_muB": [1.0, 1.0, 1.0, 1.0, 1.0]}, {"minimum_eV": 0.0, "height_A": -1.92, "nearest_neighbours_A": {"Mo": [2.57, 2.57, 2.57]}}], "crosses_this_far_from_the_axis_A": 0.0}, "structures": {"about": "Cartesian positions in Å, from r²SCAN+rVV10, of the guest and of 24 of the sheet's atoms about its way.", "cell": [[15.928, 3.065, 0.0], [-10.619, 12.261, 0.0], [0.0, 0.0, 18.0]], "empty": ["Mo -1.38 0.81 0.00", "Mo -3.51 4.02 0.00", "Te -1.70 2.90 1.77", "Te -1.70 2.90 -1.77", "Mo 3.48 -2.01 0.00", "Mo 1.39 0.79 0.00", "Te 3.36 0.02 1.77", "Te 3.36 0.02 -1.77", "Mo 0.00 4.02 0.00", "Te 1.70 2.88 1.77", "Te 1.70 2.88 -1.77", "Mo 5.24 1.03 0.00", "Mo 3.51 4.01 0.00", "Mo -1.73 -5.05 0.00", "Mo -3.48 -2.01 0.00", "Te -1.66 -2.92 1.77", "Te -1.66 -2.92 -1.77", "Mo -5.23 1.04 0.00", "Te -3.35 0.03 1.77", "Te -3.35 0.03 -1.77", "Mo 1.72 -5.05 0.00", "Mo -0.01 -1.60 0.00", "Te 1.65 -2.91 1.77", "Te 1.65 -2.91 -1.77"], "landing_from_above": ["Rh 0.00 0.00 1.92", "Mo -1.48 0.86 0.00", "Mo -3.51 4.03 0.00", "Te -1.70 2.93 1.77", "Te -1.70 2.94 -1.79", "Mo 3.50 -2.02 0.01", "Mo 1.48 0.85 0.00", "Te 3.38 0.01 1.77", "Te 3.39 0.00 -1.79", "Mo 0.00 4.04 0.01", "Te 1.70 2.91 1.77", "Te 1.70 2.92 -1.78", "Mo 5.25 1.02 0.00", "Mo 3.51 4.02 0.00", "Mo -1.74 -5.06 0.00", "Mo -3.50 -2.02 0.01", "Te -1.68 -2.94 1.77", "Te -1.69 -2.94 -1.79", "Mo -5.24 1.03 0.00", "Te -3.37 0.02 1.77", "Te -3.38 0.01 -1.78", "Mo 1.73 -5.06 0.00", "Mo -0.01 -1.71 0.00", "Te 1.67 -2.93 1.77", "Te 1.68 -2.94 -1.78"], "deepest_minimum": ["Rh 0.00 0.00 0.44", "Mo -2.02 1.17 0.01", "Mo -3.38 4.16 0.00", "Te -1.76 3.04 1.90", "Te -1.75 3.04 -1.89", "Mo 3.34 -1.93 0.01", "Mo 2.03 1.16 0.01", "Te 3.51 0.00 1.90", "Te 3.50 -0.01 -1.89", "Mo 0.00 3.85 0.01", "Te 1.76 3.04 1.89", "Te 1.75 3.03 -1.89", "Mo 5.30 0.84 0.00", "Mo 3.38 4.16 0.00", "Mo -1.92 -5.01 0.00", "Mo -3.34 -1.93 0.01", "Te -1.76 -3.04 1.90", "Te -1.76 -3.03 -1.89", "Mo -5.30 0.85 0.00", "Te -3.51 0.00 1.89", "Te -3.50 0.00 -1.89", "Mo 1.91 -5.01 0.00", "Mo 0.00 -2.34 0.01", "Te 1.75 -3.04 1.89", "Te 1.75 -3.03 -1.89"], "top_of_the_path": ["Rh 0.00 0.00 1.43", "Mo -1.76 1.02 0.04", "Mo -3.46 4.10 -0.01", "Te -1.75 3.01 1.83", "Te -1.73 2.99 -1.82", "Mo 3.44 -1.99 0.02", "Mo 1.76 1.02 0.04", "Te 3.48 0.01 1.83", "Te 3.45 0.00 -1.82", "Mo 0.00 3.98 0.02", "Te 1.76 3.00 1.83", "Te 1.73 2.98 -1.82", "Mo 5.28 0.95 -0.01", "Mo 3.46 4.10 -0.01", "Mo -1.82 -5.05 -0.01", "Mo -3.45 -1.99 0.02", "Te -1.73 -3.02 1.83", "Te -1.72 -2.99 -1.82", "Mo -5.28 0.95 -0.01", "Te -3.48 0.02 1.83", "Te -3.45 0.00 -1.82", "Mo 1.82 -5.05 -0.01", "Mo 0.00 -2.03 0.04", "Te 1.72 -3.02 1.83", "Te 1.72 -2.99 -1.82"]}, "run_times": ["relaxation with r²SCAN+rVV10 in our DFT code (3 atoms): 9 s on 8 vCPUs (AMD EPYC).", "starting structures, relaxed by the learned potential PET-MAD-S 1.6 (61 atoms): 36 s on 4 vCPUs (AMD EPYC).", "r²SCAN+rVV10 relaxations in our DFT code, with searches for lower electronic states, 19 runs (61 to 62 atoms): 117 to 1,277 s each on 16 vCPUs (AMD EPYC, Intel Xeon).", "a search for resting places and paths, by the learned potential PET-MAD-S 1.6 (62 atoms): 135 s on 8 vCPUs (AMD EPYC).", "r²SCAN+rVV10 climbing elastic band in our DFT code, with a search for lower electronic states at its top, 2 runs (62 atoms): 1,168 to 1,837 s each on 16 vCPUs (AMD EPYC).", "single points in our DFT code, with searches for lower electronic states, by r²SCAN+rVV10, rev-vdW-DF2, RPBE, 5 runs (1 to 62 atoms): 60 to 1,328 s each on 16 vCPUs (AMD EPYC).", "HSE06+rVV10 single point in our DFT code, started from r²SCAN+rVV10's, with searches for lower electronic states, 4 runs (1 to 62 atoms): 14 to 58 s each on one H200.", "HSE06+rVV10 single point in our DFT code, started from r²SCAN+rVV10's, with searches for lower electronic states (62 atoms): 107 s on one H100.", "single points in our DFT code, with searches for lower electronic states, by r²SCAN+rVV10 (61 atoms): 552 s on 16 vCPUs (AMD EPYC).", "r²SCAN+rVV10 relaxation of the solid metal in our DFT code (1 atoms): 10 s on 8 vCPUs (AMD EPYC)."]}